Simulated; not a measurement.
{"formula": "CdH2SeBr2", "space_group": "Cmc2_1", "property": "spin–orbit splittings at the band edges", "method": {"name": "r²SCAN with spin–orbit coupling", "program": "dft", "known_error": "In our tests on 11 semiconductors with no atom heavier than tellurium, r²SCAN's split-off energies were typically 5% under the measured ones (in Carrier and Wei, arXiv:cond-mat/0403409), while its gaps are usually too narrow, and its spin splittings have had only one test against measurement (Sakano et al., arXiv:1205.3005)."}, "notes": ["The bands, and so the gap, were made self-consistent with spin–orbit coupling, with no atom moved.", "Coordinates of k are in the reciprocal axes of the conventional cell.", "The remaining notes are on the crystal's structure and ground state.", "The gap in r²SCAN+rVV10 is typically 20 to 30% too narrow, by our tests."], "structure": {"cell": {"a": 10.948, "b": 7.44, "c": 6.642}, "sites": [["Cd", "4a", 0, 0.098, 0], ["H", "8b", 0.0964, 0.3128, 0.3813], ["Se", "4a", 0, 0.3881, 0.25], ["Br", "8b", 0.1656, 0.1218, 0.6973]], "relaxed_in": "r²SCAN+rVV10", "starting_structure": "a calculated one from the Alexandria database"}, "values": {"r²SCAN_gap_without_the_coupling_eV": 3.35, "r²SCAN_gap_with_the_coupling_eV": 3.32, "valence_top_at": "near k = (1, 0.08, 0)", "conduction_bottom_at": "Γ", "valence_spin_splitting_meV": 7, "valence_spin_splitting_coefficient_α_eV_Å": 0.05, "conduction_spin_splitting_meV": 0, "conduction_spin_splitting_coefficient_α_eV_Å": 0.07}, "ground_state": {"method": "r²SCAN+rVV10", "program": "dft", "energy_above_hull_meV_per_atom": 35, "magnetic_order": "none"}, "notes_on_the_results": {"notes": ["Without the coupling, neither edge is a threefold level that lies clear of the other bands, so no split-off energy is given.", "Spins at the valence edge: the band's two branches lie 7.1 meV apart. The edge lies 0.070 Å⁻¹ from the zone-boundary point k = (1, 0, 0), where time reversal makes them meet, and 1.7 meV higher than the band there. Near that point they part by 2αk, with a linear coefficient α of 0.05 eV Å along [0 1 0], under 0.05 along [1 0 0], and next to nothing at right angles to both. The spins keep mostly to one axis, along [1 0 0]. Their component along it makes up 94% of their squared length, with each direction of k weighted by its splitting squared. But the spin–orbit field that splits the branches keeps less to one axis than the spins do, since they follow it more fully along some axes than along others. The field's share, which is the largest α² over the sum of α² along α's three principal axes, is 83%, and counts as the overall share. Rashba's pattern makes up 26% of the spins' squared length, with the same weights.", "Spins at the conduction edge: the band's two branches lie within 1 meV of each other. Near Γ they part by 2αk, with a linear coefficient α of 0.07 eV Å across [0 0 1] and next to nothing along it. The spins circle round the point at right angles to k, in Rashba's pattern. Their component along any one axis makes up at most 52% of their squared length, with each direction of k weighted by its splitting squared. Rashba's pattern makes up 100% of the spins' squared length, with the same weights."]}, "run_times": {"this_property": ["r²SCAN single point, 2 runs (12 atoms): 10 s (36 k-points) and 23 s (150 k-points) on 4 vCPUs (Intel Xeon).", "r²SCAN single point with band energies, 3 runs (12 atoms, 36 k-points): from 12 s (bands at 7 k-points) to 24 s (bands at 57 k-points) on 4 vCPUs (Intel Xeon), summing to 49 s.", "r²SCAN+SOC single point with band energies (12 atoms, 36 k-points, with a search for the band edges over many further k-points): 26 s on 16 vCPUs (AMD EPYC).", "Together these used 12 vCPU-minutes."]}}